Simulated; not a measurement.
{"formula": "La2CuGa3", "space_group": "Fmmm", "property": "plasma frequency and Fermi velocity", "method": {"name": "r²SCAN", "program": "The DFT code and BoltzTraP2 26.3.1", "known_error": "In our tests on 28 metals, its plasma frequencies missed the measured ones by 13% in the median and were mostly too high, most of all in the magnets Fe and FeSn, at 1.7 and 2.6 times the measured."}, "notes": ["BoltzTraP2 interpolated the bands from 2293 irreducible k-points. The sums over the Fermi surface are at 300 K, without spin–orbit coupling. The plasma frequency is Drude's, unscreened. All electrons are taken to have one mean free path λ, which isn't calculated. Correlations that make electrons heavier are left out."], "values": {"plasma_frequency_eV": 2.82, "rms_fermi_velocity_1e5_m_per_s": 3.0, "resistivity_times_mean_free_path_1e-16_ohm_m2": 22.1, "lowest_plasma_frequency_eV": 2.75, "highest_plasma_frequency_eV": 2.88, "resistivity_times_mean_free_path_along_best_axis_1e-16_ohm_m2": 18.1, "resistivity_times_mean_free_path_along_worst_axis_1e-16_ohm_m2": 29.0}, "structure": {"cell": {"a": 8.5, "b": 8.728, "c": 15.03}, "sites": [["La", "8f", 0.25, 0.25, 0.25], ["La", "8g", 0.2399, 0, 0], ["Cu", "8i", 0, 0, 0.1668], ["Ga", "8i", 0, 0, 0.3324], ["Ga", "16m", 0, 0.2482, 0.4161]], "relaxed_in": "r²SCAN", "starting_structure": "a calculated one from the Alexandria database"}, "ground_state": {"method": "r²SCAN", "program": "dft", "energy_above_hull_meV_per_atom": 23, "magnetic_order": "none"}, "notes_on_the_results": {"notes": ["The plasma frequency is 2.88 eV along b, 2.83 along a and 2.75 along c, with a root mean square of 2.82. On their own k-mesh, these sums have 0.78 states per eV and atom at the Fermi level.", "The resistivity times λ is 18.1 × 10⁻¹⁶ Ω m² along a, 21.8 along b and 29.0 along c, with a harmonic mean of 22.1."]}, "run_times": {"this_property": ["r²SCAN single point with band energies, 10 runs (12 atoms, 192 k-points): from 9 s (bands at 54 k-points) to 2.5 min (bands at 1,147 k-points) on 16 vCPUs, summing to 12 min.", "BoltzTraP2, band interpolation and Boltzmann transport, 5 runs (12 atoms, 9 bands): from 3 s (54 irreducible k-points) to 47 s (2,293 irreducible k-points) on 4 vCPUs (AMD EPYC), summing to 70 s.", "Together these used 3.4 vCPU-hours."]}}